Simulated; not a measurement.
{"formula": "YbHgF4", "space_group": "P4/mmm", "property": "optical response and colour of a metal", "method": {"name": "r²SCAN", "program": "dft", "known_error": "In our tests on 21 metals, its reflectance near 633 nm missed the measured one by 4 percentage points in the median, but by 19 to 28 in copper, TiN and AuAl₂, and in an earlier test by 38 in VN."}, "notes": ["The spectrum is that of independent particles, without local fields or spin–orbit coupling. The free electrons' damping isn't calculated, but taken as 0.1 eV. The transitions between bands are smeared by 0.1 eV, and their lifetimes, which would smooth peaks and dips, are left out.", "A reflectance is a flat surface's at normal incidence, and the colour is that of its mirror reflection in daylight. They and ε are means over polarisations. The film is free-standing and has that mean ε, and the sunlight is AM1.5G. The sphere is far smaller than the wavelength, and a value for a range is a mean over photon energy. The dip is the lowest clear local minimum from 390 to 750 nm, and its place is only rough.", "These are the figures of the magnetic order that is given, and can change much with that order. The plasma energy and colour can be far off if the moments are false. Correlation, which makes the electrons of a narrow f band heavier, is left out, so the real plasma energies are probably lower. r²SCAN misplaces the f levels of Yb, so the transitions from or to them are unreliable.", "The lowest plasmon is taken as the first energy at which ε₁ rises through zero with an ε₂ under 2, or under 5 if that zero is sharp. The strongest peak of energy loss can lie far higher.", "The remaining notes are on the crystal's structure and ground state.", "r²SCAN binds trivalent Yb too weakly, by about 0.6 eV for each Yb atom beyond its usual error, and divalent YbCl₂ by 0.4, in our tests against measurement. It also puts Yb's filled 4f levels too high, which narrows the gap of a compound of divalent Yb or closes it.", "r²SCAN can give a metal moments that are too large, or that the real one lacks, and can choose the wrong order."], "caution": "The crystal's structure or ground state is in some doubt; see the notes after the results.", "values": {"unscreened_plasma_energy_of_free_electrons_eV": 1.93, "least_unscreened_plasma_energy_over_polarisations_eV": 1.16, "polarisation_of_plasmon_and_onset": "across c", "lowest_plasmon_eV": 1.47, "interband_onset_eV": null, "width_of_clear_window_above_plasmon_eV": 3.08, "reflectance_percent": {"450 nm": 4, "550 nm": 3, "633 nm": 4, "650 nm": 4}, "permittivity_at_633_nm": {"ε1": 2.0, "ε2": 0.6}, "dip_in_reflectance": {"wavelength_nm": 520, "reflectance_percent": 3}, "interband_ε2": {"0.5 eV": 0.14, "0.75 eV": 0.01, "1 eV": 0.43, "1.25 eV": 0.42, "1.5 eV": 0.25, "2 eV": 0.59, "3 eV": 0.01, "5 eV": 1.5}, "colour_CIELAB": {"L*": 21, "a*": 8, "b*": -5, "C*": 9}, "sunlight_absorbed_by_an_opaque_piece_percent": 79, "daylight_through_a_10_nm_film_percent": 94, "width_of_hyperbolic_range_eV": 0.6, "absorption_of_a_small_sphere_in_water_um2_per_um3": {"400 to 700 nm": 2.2, "700 to 1350 nm": 15}, "mean_interband_ε2_from_800_to_2500_nm": 0.25}, "structure": {"cell": {"a": 3.826, "c": 6.004}, "sites": [["Yb", "1a", 0, 0, 0], ["Hg", "1d", 0.5, 0.5, 0.5], ["F", "4i", 0, 0.5, 0.2122]], "relaxed_in": "r²SCAN", "starting_structure": "a calculated one from the Open Quantum Materials Database"}, "ground_state": {"method": "r²SCAN", "program": "dft", "energy_above_hull_meV_per_atom": 185, "magnetic_order": "ferromagnetic", "kind_of_order_is_decided_in_this_method": false}, "notes_on_the_results": {"notes": ["The free electrons' plasma energy is 1.93 eV (2.2 across c and 1.2 along c). The plasmon is given for light polarised across c, where the crystal conducts best. With the transitions between bands, the lowest plasmon lies at 1.47 eV, where that polarisation's ε₁ rises through zero and ε₂, with the free electrons' part, is 0.39. By axis, the lowest plasmons are: 1.47 eV across c and 0.70 eV along c.", "Up to 8 eV, the mean ε₂ of the transitions between bands has local peaks of 0.48 at 1.1 eV, 0.65 at 2.1 eV and 2.1 at 5.8 eV. For light polarised across c, the ε₂ of the transitions between bands is already over 1 at 0.3 eV, the lowest energy that is looked at, so no onset is given. But it falls under 1 higher up. Counting only energies below 5 eV, it stays there longest from 0.35 eV, and that stretch ends at 4.55 eV. It stays under 1 from the plasmon up to 4.55 eV, which is a clear window of 3.08 eV.", "At 633 nm, depending on the polarisation, it reflects 1% across c and 9% along c, a contrast of 8 points.", "Between 0.5 and 5 eV, a small sphere of it in water absorbs with its most prominent peak at 0.94 eV, where its cross-section for each volume is 77 μm² per μm³ and ε is −3.5 + 0.88i for the polarisation that absorbs most. The sphere's plasmon needs ε₁ near −3.5 and a small ε₂.", "From 0.73 eV to 1.33 eV the crystal is hyperbolic: ε₁ is negative for one polarisation and positive for another, and in both larger in size than ε₂. The loss matters least at 0.88 eV, where ε is −4.4 + 0.85i across c and 1.6 + 0.33i along c. Its lower end is set by the positive ε₁, and just beyond it ε is 0.27 + 0.36i along c. Its upper end is set by the negative ε₁, and just beyond it ε is −0.54 + 0.55i across c.", "The remaining notes are on the crystal's structure and ground state.", "The magnetic order is undecided, since the lowest states are too close to rank with confidence.", "With an open 4f shell on Yb, the crystal may really have a gap: in our tests r²SCAN left none in NaYbS₂, to which HSE06 gave 2.2 eV."]}, "run_times": {"this_property": ["r²SCAN single point with independent-particle optics (6 atoms, 968 k-points, 33 empty bands, k·p interpolation between the k-points, spin-polarised): 19 min on 4 vCPUs (Intel Xeon)."]}}